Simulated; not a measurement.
{"formula": "Sr18Co12O35", "space_group": "P1", "property": "electric field gradients and quadrupole couplings", "method": {"name": "r²SCAN+U (U = 2.3 eV on Co)", "program": "dft", "known_error": "In our tests on 74 crystals, none a known magnet or with a U, 83 quadrupole couplings lay typically 10% from the measured ones, but small ones can be far off, and in four salts with nearly degenerate d orbitals Fe's Mössbauer splittings were mostly 1.6 to 3 times too large."}, "notes": ["The gradients are for atoms at rest. Vzz is the tensor's principal value of largest size. A coupling is the size of eQVzz/h, for the isotope's tabulated quadrupole moment Q (Stone, IAEA, INDC(NDS)-0833, 2021). A site's number counts its element's sites in the structure's order.", "The gradients are those of the magnetic state, whose order, uneven filling of the orbitals or slight distortion can give a site a gradient or an asymmetry that the structure's symmetry forbids. Where it makes a site's atoms differ, the largest is given. An NQR line leaves out the hyperfine field of that order, which would split it.", "The remaining notes are on the crystal's structure and ground state.", "In our tests on oxides, the gap in r²SCAN with a U missed measured ones by 0.5 eV on average, and was about as often too wide as too narrow.", "r²SCAN+U can choose the wrong magnetic order, or give one to a crystal that really has none.", "With a U, an order of the d orbitals can distort a crystal far more than it really does."], "caution": "Some of these results are doubtful; see the notes after them.", "structure": {"cell": {"a": 7.645, "b": 11.918, "c": 11.923, "alpha": 118.84, "beta": 99.23, "gamma": 99.17}, "sites": [["Sr", "1a", 0, 0, 0], ["Sr", "1a", 0.0014, 0.6366, 0.3585], ["Sr", "1a", 0.1593, 0.9724, 0.6923], ["Sr", "1a", 0.1639, 0.3377, 0.3346], ["Sr", "1a", 0.1668, 0.1669, 0.527], ["Sr", "1a", 0.3182, 0.4733, 0.8344], ["Sr", "1a", 0.3265, 0.2919, 0.0352], ["Sr", "1a", 0.329, 0.6714, 0.649], ["Sr", "1a", 0.4907, 0.8054, 0.1654], ["Sr", "1a", 0.4958, 0.6364, 0.3592], ["Sr", "1a", 0.5016, 0.0032, 0.0016], ["Sr", "1a", 0.6705, 0.3341, 0.3354], ["Sr", "1a", 0.6718, 0.9733, 0.6915], ["Sr", "1a", 0.6804, 0.167, 0.5276], ["Sr", "1a", 0.8294, 0.6691, 0.6472], ["Sr", "1a", 0.8355, 0.4732, 0.8338], ["Sr", "1a", 0.8368, 0.2912, 0.0336], ["Sr", "1a", 0.9942, 0.8047, 0.1644], ["Co", "1a", 0.1645, 0.5532, 0.1056], ["Co", "1a", 0.167, 0.7464, 0.9184], ["Co", "1a", 0.3306, 0.8856, 0.4406], ["Co", "1a", 0.3331, 0.0845, 0.25], ["Co", "1a", 0.4966, 0.2162, 0.7725], ["Co", "1a", 0.4976, 0.4163, 0.5769], ["Co", "1a", 0.6662, 0.5444, 0.1213], ["Co", "1a", 0.6665, 0.7643, 0.9052], ["Co", "1a", 0.8308, 0.8827, 0.439], ["Co", "1a", 0.8322, 0.0814, 0.2452], ["Co", "1a", 0.9981, 0.2146, 0.7736], ["Co", "1a", 0.9989, 0.4143, 0.578], ["O", "1a", 0.003, 0.5212, 0.4826], ["O", "1a", 0.0048, 0.1179, 0.8808], ["O", "1a", 0.0074, 0.3337, 0.6958], ["O", "1a", 0.0693, 0.0614, 0.2626], ["O", "1a", 0.0687, 0.903, 0.4205], ["O", "1a", 0.1517, 0.6307, 0.9785], ["O", "1a", 0.1593, 0.8221, 0.813], ["O", "1a", 0.1613, 0.4511, 0.1955], ["O", "1a", 0.2496, 0.2412, 0.8007], ["O", "1a", 0.2523, 0.7421, 0.2657], ["O", "1a", 0.2526, 0.9091, 0.0947], ["O", "1a", 0.2543, 0.4409, 0.6072], ["O", "1a", 0.328, 0.7912, 0.534], ["O", "1a", 0.3327, 0.1737, 0.1518], ["O", "1a", 0.411, 0.0583, 0.5931], ["O", "1a", 0.4114, 0.2243, 0.4235], ["O", "1a", 0.4195, 0.5303, 0.0697], ["O", "1a", 0.4231, 0.7113, 0.8913], ["O", "1a", 0.498, 0.518, 0.4837], ["O", "1a", 0.501, 0.1352, 0.8776], ["O", "1a", 0.514, 0.3383, 0.7161], ["O", "1a", 0.5933, 0.903, 0.4228], ["O", "1a", 0.594, 0.0629, 0.2639], ["O", "1a", 0.6575, 0.8439, 0.8014], ["O", "1a", 0.6605, 0.4406, 0.2008], ["O", "1a", 0.7434, 0.7245, 0.251], ["O", "1a", 0.7435, 0.8946, 0.0853], ["O", "1a", 0.7688, 0.4393, 0.6052], ["O", "1a", 0.7714, 0.2391, 0.7997], ["O", "1a", 0.8272, 0.1696, 0.1443], ["O", "1a", 0.8309, 0.7843, 0.5297], ["O", "1a", 0.877, 0.7119, 0.8908], ["O", "1a", 0.8796, 0.5303, 0.069], ["O", "1a", 0.9175, 0.059, 0.6025], ["O", "1a", 0.9179, 0.2441, 0.4217]], "relaxed_in": "r²SCAN+U (U = 2.3 eV on Co)", "starting_structure": "a calculated one from the Materials Project"}, "values": {"sites": {"Sr1": {"Vzz_1e21_V_per_m2": -5.33, "asymmetry": 0.32, "isotope": "87Sr", "quadrupole_coupling_size_MHz": 39.3, "highest_NQR_line_MHz": 6.5}, "Sr2": {"Vzz_1e21_V_per_m2": -3.43, "asymmetry": 0.65, "isotope": "87Sr", "quadrupole_coupling_size_MHz": 25.3, "highest_NQR_line_MHz": 4.07}, "Sr3": {"Vzz_1e21_V_per_m2": -2.66, "asymmetry": 0.61, "isotope": "87Sr", "quadrupole_coupling_size_MHz": 19.6, "highest_NQR_line_MHz": 3.17}, "Sr4": {"Vzz_1e21_V_per_m2": -2.5, "asymmetry": 0.43, "isotope": "87Sr", "quadrupole_coupling_size_MHz": 18.4, "highest_NQR_line_MHz": 3.03}, "Sr5": {"Vzz_1e21_V_per_m2": 3.77, "asymmetry": 0.42, "isotope": "87Sr", "quadrupole_coupling_size_MHz": 27.8, "highest_NQR_line_MHz": 4.56}, "Sr6": {"Vzz_1e21_V_per_m2": 7.08, "asymmetry": 0.87, "isotope": "87Sr", "quadrupole_coupling_size_MHz": 52.2, "highest_NQR_line_MHz": 8.14}, "Sr7": {"Vzz_1e21_V_per_m2": 4.94, "asymmetry": 0.72, "isotope": "87Sr", "quadrupole_coupling_size_MHz": 36.4, "highest_NQR_line_MHz": 5.81}, "Sr8": {"Vzz_1e21_V_per_m2": 4.86, "asymmetry": 0.84, "isotope": "87Sr", "quadrupole_coupling_size_MHz": 35.8, "highest_NQR_line_MHz": 5.61}, "Sr9": {"Vzz_1e21_V_per_m2": 5.09, "asymmetry": 0.58, "isotope": "87Sr", "quadrupole_coupling_size_MHz": 37.5, "highest_NQR_line_MHz": 6.08}, "Sr10": {"Vzz_1e21_V_per_m2": -3.23, "asymmetry": 0.73, "isotope": "87Sr", "quadrupole_coupling_size_MHz": 23.8, "highest_NQR_line_MHz": 3.79}, "Sr11": {"Vzz_1e21_V_per_m2": -1.75, "asymmetry": 0.24, "isotope": "87Sr", "quadrupole_coupling_size_MHz": 12.9, "highest_NQR_line_MHz": 2.14}, "Sr12": {"Vzz_1e21_V_per_m2": -3.86, "asymmetry": 0.12, "isotope": "87Sr", "quadrupole_coupling_size_MHz": 28.4, "highest_NQR_line_MHz": 4.73}, "Sr13": {"Vzz_1e21_V_per_m2": -4.58, "asymmetry": 0.37, "isotope": "87Sr", "quadrupole_coupling_size_MHz": 33.8, "highest_NQR_line_MHz": 5.57}, "Sr14": {"Vzz_1e21_V_per_m2": 3.35, "asymmetry": 0.56, "isotope": "87Sr", "quadrupole_coupling_size_MHz": 24.7, "highest_NQR_line_MHz": 4.01}, "Sr15": {"Vzz_1e21_V_per_m2": 5.58, "asymmetry": 0.98, "isotope": "87Sr", "quadrupole_coupling_size_MHz": 41.2, "highest_NQR_line_MHz": 6.29}, "Sr16": {"Vzz_1e21_V_per_m2": -6.77, "asymmetry": 1.0, "isotope": "87Sr", "quadrupole_coupling_size_MHz": 49.9, "highest_NQR_line_MHz": 7.61}, "Sr17": {"Vzz_1e21_V_per_m2": 5.73, "asymmetry": 0.87, "isotope": "87Sr", "quadrupole_coupling_size_MHz": 42.3, "highest_NQR_line_MHz": 6.59}, "Sr18": {"Vzz_1e21_V_per_m2": 4.55, "asymmetry": 0.6, "isotope": "87Sr", "quadrupole_coupling_size_MHz": 33.6, "highest_NQR_line_MHz": 5.43}, "Co1": {"Vzz_1e21_V_per_m2": -8.61, "asymmetry": 0.07, "Vzz_axis": "at 43° to its shortest bond (to O)", "isotope": "59Co", "quadrupole_coupling_size_MHz": 87.4, "highest_NQR_line_MHz": 18.7}, "Co2": {"Vzz_1e21_V_per_m2": 4.08, "asymmetry": 0.05, "Vzz_axis": "towards a neighbouring O", "isotope": "59Co", "quadrupole_coupling_size_MHz": 41.4, "highest_NQR_line_MHz": 8.87}, "Co3": {"Vzz_1e21_V_per_m2": 10.9, "asymmetry": 0.05, "Vzz_axis": "towards a neighbouring O", "isotope": "59Co", "quadrupole_coupling_size_MHz": 110, "highest_NQR_line_MHz": 23.6}, "Co4": {"Vzz_1e21_V_per_m2": 10.5, "asymmetry": 0.08, "Vzz_axis": "towards a neighbouring O", "isotope": "59Co", "quadrupole_coupling_size_MHz": 106, "highest_NQR_line_MHz": 22.8}, "Co5": {"Vzz_1e21_V_per_m2": 8.36, "asymmetry": 0.74, "Vzz_axis": "towards a neighbouring O", "isotope": "59Co", "quadrupole_coupling_size_MHz": 84.9, "highest_NQR_line_MHz": 17.1}, "Co6": {"Vzz_1e21_V_per_m2": -8.18, "asymmetry": 0.9, "Vzz_axis": "at 84° to its shortest bond (to O)", "isotope": "59Co", "quadrupole_coupling_size_MHz": 83.1, "highest_NQR_line_MHz": 16.3}, "Co7": {"Vzz_1e21_V_per_m2": -8.6, "asymmetry": 0.62, "Vzz_axis": "at 73° to its shortest bond (to O)", "isotope": "59Co", "quadrupole_coupling_size_MHz": 87.3, "highest_NQR_line_MHz": 17.9}, "Co8": {"Vzz_1e21_V_per_m2": -7.99, "asymmetry": 0.55, "Vzz_axis": "at 72° to its shortest bond (to O)", "isotope": "59Co", "quadrupole_coupling_size_MHz": 81.2, "highest_NQR_line_MHz": 16.9}, "Co9": {"Vzz_1e21_V_per_m2": 11.5, "asymmetry": 0.3, "Vzz_axis": "along a (towards a neighbouring O)", "isotope": "59Co", "quadrupole_coupling_size_MHz": 117, "highest_NQR_line_MHz": 24.8}, "Co10": {"Vzz_1e21_V_per_m2": 11.5, "asymmetry": 0.33, "Vzz_axis": "along a (towards a neighbouring O)", "isotope": "59Co", "quadrupole_coupling_size_MHz": 116, "highest_NQR_line_MHz": 24.7}, "Co11": {"Vzz_1e21_V_per_m2": 9.74, "asymmetry": 0.41, "Vzz_axis": "along a (towards a neighbouring O)", "isotope": "59Co", "quadrupole_coupling_size_MHz": 98.9, "highest_NQR_line_MHz": 20.8}, "Co12": {"Vzz_1e21_V_per_m2": 11.6, "asymmetry": 0.35, "Vzz_axis": "along a (towards a neighbouring O)", "isotope": "59Co", "quadrupole_coupling_size_MHz": 118, "highest_NQR_line_MHz": 24.9}, "O1": {"Vzz_1e21_V_per_m2": 2.79, "asymmetry": 0.4, "isotope": "17O", "quadrupole_coupling_size_MHz": 1.73, "highest_NQR_line_MHz": 0.503}, "O2": {"Vzz_1e21_V_per_m2": 2.76, "asymmetry": 0.58, "isotope": "17O", "quadrupole_coupling_size_MHz": 1.71, "highest_NQR_line_MHz": 0.484}, "O3": {"Vzz_1e21_V_per_m2": 7.78, "asymmetry": 0.23, "isotope": "17O", "quadrupole_coupling_size_MHz": 4.81, "highest_NQR_line_MHz": 1.43}, "O4": {"Vzz_1e21_V_per_m2": 7.15, "asymmetry": 0.67, "isotope": "17O", "quadrupole_coupling_size_MHz": 4.42, "highest_NQR_line_MHz": 1.24}, "O5": {"Vzz_1e21_V_per_m2": 7.19, "asymmetry": 0.66, "isotope": "17O", "quadrupole_coupling_size_MHz": 4.45, "highest_NQR_line_MHz": 1.25}, "O6": {"Vzz_1e21_V_per_m2": 6.51, "asymmetry": 0.52, "isotope": "17O", "quadrupole_coupling_size_MHz": 4.03, "highest_NQR_line_MHz": 1.15}, "O7": {"Vzz_1e21_V_per_m2": 3.43, "asymmetry": 0.64, "isotope": "17O", "quadrupole_coupling_size_MHz": 2.12, "highest_NQR_line_MHz": 0.596}, "O8": {"Vzz_1e21_V_per_m2": 3.6, "asymmetry": 0.52, "isotope": "17O", "quadrupole_coupling_size_MHz": 2.23, "highest_NQR_line_MHz": 0.638}, "O9": {"Vzz_1e21_V_per_m2": 7.33, "asymmetry": 0.59, "isotope": "17O", "quadrupole_coupling_size_MHz": 4.54, "highest_NQR_line_MHz": 1.28}, "O10": {"Vzz_1e21_V_per_m2": 6.79, "asymmetry": 0.44, "isotope": "17O", "quadrupole_coupling_size_MHz": 4.2, "highest_NQR_line_MHz": 1.22}, "O11": {"Vzz_1e21_V_per_m2": 8.57, "asymmetry": 0.43, "isotope": "17O", "quadrupole_coupling_size_MHz": 5.31, "highest_NQR_line_MHz": 1.54}, "O12": {"Vzz_1e21_V_per_m2": 6.91, "asymmetry": 0.7, "isotope": "17O", "quadrupole_coupling_size_MHz": 4.28, "highest_NQR_line_MHz": 1.19}, "O13": {"Vzz_1e21_V_per_m2": 3.65, "asymmetry": 0.55, "isotope": "17O", "quadrupole_coupling_size_MHz": 2.26, "highest_NQR_line_MHz": 0.643}, "O14": {"Vzz_1e21_V_per_m2": 3.58, "asymmetry": 0.53, "isotope": "17O", "quadrupole_coupling_size_MHz": 2.22, "highest_NQR_line_MHz": 0.634}, "O15": {"Vzz_1e21_V_per_m2": 8.05, "asymmetry": 0.47, "isotope": "17O", "quadrupole_coupling_size_MHz": 4.98, "highest_NQR_line_MHz": 1.44}, "O16": {"Vzz_1e21_V_per_m2": 6.44, "asymmetry": 0.47, "isotope": "17O", "quadrupole_coupling_size_MHz": 3.99, "highest_NQR_line_MHz": 1.15}, "O17": {"Vzz_1e21_V_per_m2": 6.61, "asymmetry": 0.12, "isotope": "17O", "quadrupole_coupling_size_MHz": 4.09, "highest_NQR_line_MHz": 1.22}, "O18": {"Vzz_1e21_V_per_m2": 6.88, "asymmetry": 0.17, "isotope": "17O", "quadrupole_coupling_size_MHz": 4.26, "highest_NQR_line_MHz": 1.27}, "O19": {"Vzz_1e21_V_per_m2": 2.91, "asymmetry": 0.83, "isotope": "17O", "quadrupole_coupling_size_MHz": 1.8, "highest_NQR_line_MHz": 0.49}, "O20": {"Vzz_1e21_V_per_m2": -3.98, "asymmetry": 0.93, "isotope": "17O", "quadrupole_coupling_size_MHz": 2.46, "highest_NQR_line_MHz": 0.66}, "O21": {"Vzz_1e21_V_per_m2": 6.37, "asymmetry": 0.71, "isotope": "17O", "quadrupole_coupling_size_MHz": 3.94, "highest_NQR_line_MHz": 1.1}, "O22": {"Vzz_1e21_V_per_m2": 7.14, "asymmetry": 0.66, "isotope": "17O", "quadrupole_coupling_size_MHz": 4.42, "highest_NQR_line_MHz": 1.24}, "O23": {"Vzz_1e21_V_per_m2": 7.12, "asymmetry": 0.69, "isotope": "17O", "quadrupole_coupling_size_MHz": 4.41, "highest_NQR_line_MHz": 1.23}, "O24": {"Vzz_1e21_V_per_m2": 3.17, "asymmetry": 0.23, "isotope": "17O", "quadrupole_coupling_size_MHz": 1.96, "highest_NQR_line_MHz": 0.582}, "O25": {"Vzz_1e21_V_per_m2": 3.31, "asymmetry": 0.18, "isotope": "17O", "quadrupole_coupling_size_MHz": 2.05, "highest_NQR_line_MHz": 0.61}, "O26": {"Vzz_1e21_V_per_m2": 7.35, "asymmetry": 0.16, "isotope": "17O", "quadrupole_coupling_size_MHz": 4.55, "highest_NQR_line_MHz": 1.36}, "O27": {"Vzz_1e21_V_per_m2": 7.45, "asymmetry": 0.14, "isotope": "17O", "quadrupole_coupling_size_MHz": 4.61, "highest_NQR_line_MHz": 1.38}, "O28": {"Vzz_1e21_V_per_m2": 6.93, "asymmetry": 0.67, "isotope": "17O", "quadrupole_coupling_size_MHz": 4.29, "highest_NQR_line_MHz": 1.2}, "O29": {"Vzz_1e21_V_per_m2": 7.26, "asymmetry": 0.54, "isotope": "17O", "quadrupole_coupling_size_MHz": 4.49, "highest_NQR_line_MHz": 1.28}, "O30": {"Vzz_1e21_V_per_m2": -2.9, "asymmetry": 0.97, "isotope": "17O", "quadrupole_coupling_size_MHz": 1.8, "highest_NQR_line_MHz": 0.478}, "O31": {"Vzz_1e21_V_per_m2": -2.9, "asymmetry": 0.97, "isotope": "17O", "quadrupole_coupling_size_MHz": 1.8, "highest_NQR_line_MHz": 0.477}, "O32": {"Vzz_1e21_V_per_m2": 6.81, "asymmetry": 0.19, "isotope": "17O", "quadrupole_coupling_size_MHz": 4.21, "highest_NQR_line_MHz": 1.26}, "O33": {"Vzz_1e21_V_per_m2": 6.61, "asymmetry": 0.13, "isotope": "17O", "quadrupole_coupling_size_MHz": 4.09, "highest_NQR_line_MHz": 1.22}, "O34": {"Vzz_1e21_V_per_m2": 8.4, "asymmetry": 0.26, "isotope": "17O", "quadrupole_coupling_size_MHz": 5.2, "highest_NQR_line_MHz": 1.54}, "O35": {"Vzz_1e21_V_per_m2": 8.28, "asymmetry": 0.3, "isotope": "17O", "quadrupole_coupling_size_MHz": 5.12, "highest_NQR_line_MHz": 1.51}}}, "ground_state": {"method": "r²SCAN+U", "program": "dft", "energy_above_hull_meV_per_atom": 18, "magnetic_order": "ferrimagnetic", "kind_of_order_is_decided_in_this_method": false}, "notes_on_the_results": {"notes": ["By Löwdin's projections, Co10's d orbitals hold 6.97 electrons, and dxy + dx²−y² − (dxz + dyz)/2 − dz² is +0.64, with z along the axis of Vzz; Co12's d orbitals hold 6.99 electrons, and dxy + dx²−y² − (dxz + dyz)/2 − dz² is +0.64, with z along the axis of Vzz; Co9's d orbitals hold 6.97 electrons, and dxy + dx²−y² − (dxz + dyz)/2 − dz² is +0.64, with z along the axis of Vzz. These counts move charge from anions to cations, so they compare only between sites with like neighbours, and to about 0.03 electron. A positive imbalance makes Vzz more positive, but uneven p orbitals, which aren't counted, often outweigh it.", "Where the asymmetry is near 1, Vzz's sign and axis say little.", "The remaining notes are on the crystal's structure and ground state.", "The crystal's relaxation began in space group Cm with 65 atoms in the primitive cell, and didn't keep that symmetry.", "The magnetic order is undecided, since the lowest states are too close to rank with confidence. Its opposed Co moments are equal, as in an antiferromagnet, and it counts as ferrimagnetic only because no symmetry relates their sites.", "Against the structure on which the magnetic orders were first compared, the lowest one's relaxation shifts atoms by up to 0.19 Å.", "The electrons with a U may settle in several states, and this is the lowest that a search found in this cell."]}, "run_times": {"this_property": ["r²SCAN+U single point with electric field gradients (65 atoms, 45 k-points, spin-polarised): 20 min on 16 vCPUs (Intel Xeon).", "r²SCAN+U single point (65 atoms, 45 k-points, spin-polarised): 13 min on 16 vCPUs (AMD EPYC).", "Together these used 9.0 vCPU-hours."]}}